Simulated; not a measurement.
{"formula": "SrSiO3", "space_group": "C2/c", "property": "relaxed structure and ground state", "method": {"name": "r²SCAN", "program": "ABINIT 10.8.3", "in_general": "The crystal is relaxed with density functional theory in ABINIT, a plane-wave PAW code, using r²SCAN, a meta-GGA functional, with spin. DFT starts from a learned potential's guess (PET-MAD or PET-OMat) where that lies near the starting structure, and from the starting structure too where the guess goes far. A few collinear magnetic orders are tried wherever a moment survives, and the relaxation keeps the starting symmetry unless such an order lowers it. All this is at 0 K, for perfectly ordered crystals, without zero-point energy, spin–orbit coupling, a Hubbard U or long-range dispersion forces. ABINIT's PAW files are the JTH set, which was made with PBE.", "caveats": ["With this program's PAW files, the formation energies of some oxides, nitrides and fluorides lay 0.04 to 0.07 eV per atom from another program's in tests."]}, "values": {"volume_Å3_per_atom": 14.85, "density_g_per_cm3": 3.66, "formation_energy_eV_per_atom": -3.291, "band_gap_eV": 5.35, "least_direct_gap_eV": 5.41, "magnetic_order": "none"}, "structure": {"cell": {"a": 12.327, "b": 7.142, "c": 10.883, "beta": 111.6}, "sites": [["Sr", "4c", 0.25, 0.25, 0], ["Sr", "8f", 0.0869, 0.2402, 0.4991], ["Si", "4e", 0, 0.8314, 0.25], ["Si", "8f", 0.1238, 0.458, 0.2463], ["O", "4e", 0, 0.3693, 0.25], ["O", "8f", 0.0471, 0.0655, 0.8889], ["O", "8f", 0.1063, 0.3109, 0.7481], ["O", "8f", 0.1272, 0.4078, 0.1054], ["O", "8f", 0.2222, 0.4061, 0.3844]], "relaxed_in": "r²SCAN", "starting_structure": "a measured one from the Crystallography Open Database", "before_relaxation": {"space_group": "C2/c", "cell": {"a": 12.333, "b": 7.146, "c": 10.885, "beta": 111.57}, "sites": [["Sr", "4c", 0.25, 0.25, 0], ["Sr", "8f", 0.0873, 0.2396, 0.4992], ["Si", "4e", 0, 0.8319, 0.25], ["Si", "8f", 0.1241, 0.4574, 0.246], ["O", "4e", 0, 0.369, 0.25], ["O", "8f", 0.0468, 0.0658, 0.8888], ["O", "8f", 0.1072, 0.3097, 0.7495], ["O", "8f", 0.1272, 0.4067, 0.1045], ["O", "8f", 0.222, 0.4059, 0.3832]]}}, "measured": ["Measured at 293 K: a = 12.333 Å, b = 7.146 Å, c = 10.885 Å and β = 111.57° (Nishi, Acta Crystallographica C, 1997; COD 2006166). The relaxed volume is 0.1% smaller. In the measured cell, the relaxed fractional coordinates put every atom within 0.02 Å of its measured place."], "notes_on_the_results": {"notes": ["Relaxed SrSiO₃: space group C2/c, 30 atoms in the primitive cell, 14.85 Å³ per atom, 3.66 g/cm³", "Neighbours: Sr1 and Sr2 have 8 O at 2.45 to 2.74 Å. Si1 and Si2 have 4 O at 1.59 to 1.67 Å [SiO₄ tetrahedron, angles 105 to 125°]. O1 and O3 have 2 Si at 1.66 to 1.67 Å (135° apart) and 2 Sr at 2.68 to 2.70 Å. O2, O4 and O5 have 1 Si at 1.59 Å and 3 Sr at 2.45 to 2.74 Å. The shortest Si–Si distance is 3.08 Å and Sr–Si 3.32 Å.", "Formation energy: −3.291 eV per atom, from fcc Sr (space group Fm-3m, ferromagnetic in r²SCAN, unlike the real metal; the moments lower it by about 8 meV per atom), Si (space group Fd-3m) and O₂ molecules.", "Magnetism: no moments survive from a start with parallel spins.", "Band gap (r²SCAN): 5.35 eV, indirect, from a point near k = (0.09, 0, 0.31) to Γ. At their nearest, the two edges' k-points lie 0.21 Å⁻¹ apart. The least direct gap is 5.41 eV, at Γ. Here k is in the reciprocal axes of the conventional cell."]}, "run_times": {"this_calculation": ["ABINIT, r²SCAN single point, 2 runs (30 atoms): 9.6 min (15 k-points, spin-polarised, light settings) and 16 min (63 k-points) on 16 vCPUs.", "The learned potential PET-OMat, finite-difference Hessian to precondition DFT's relaxation (30 atoms): 14 s on 4 vCPUs (AMD EPYC).", "ABINIT, r²SCAN relaxation (30 atoms, 15 k-points, 3 steps): 25 min on 16 vCPUs (AMD EPYC).", "ABINIT, r²SCAN single point with band energies (30 atoms, 24 k-points, bands at 79 k-points): 15 min on 16 vCPUs (Intel Xeon).", "Together these used 17 vCPU-hours."]}}